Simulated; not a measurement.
{"formula": "RbK2PuI6", "space_group": "R3", "property": "Bader charges", "method": {"name": "r²SCAN+U (U = 1 eV on Pu), with Bader's analysis of the density", "program": "our DFT code", "known_error": "In our tests on over 100 crystals, our DFT code's and VASP's mean charges of an element differed by 0.01 e in the median, and by about 0.3 e at most, in perchlorates, where our DFT code's match a calculation with all the electrons."}, "notes": ["A Bader charge is not an oxidation state: in a salt it's usually smaller, and in an alloy it also counts how the atoms share the space.", "Our own script averages the atoms' charges, and gives any maximum of the density on a bond between two like atoms of a non-metal or metalloid to those atoms.", "The values leave out spin–orbit coupling.", "The remaining notes are on the crystal's structure and ground state.", "With spin–orbit coupling a gap in r²SCAN+U is usually too narrow, so it needn't be nearer the real one than the gap without.", "r²SCAN+U can choose the wrong magnetic order, or give one to a crystal that really has none."], "caution": "The crystal's structure or ground state is in some doubt; see the notes after the results.", "structure": {"cell": {"a": 8.735, "c": 22.991}, "sites": [["Rb", "3a", 0, 0, 0], ["K", "3a", 0, 0, 0.1972], ["K", "3a", 0, 0, 0.7106], ["Pu", "3a", 0, 0, 0.5109], ["I", "9b", 0.0517, 0.3524, 0.1028], ["I", "9b", 0.0537, 0.6698, 0.2618]], "relaxed_in": "r²SCAN+U (U = 1 eV on Pu)", "starting_structure": "a calculated one from the Alexandria database"}, "values": {"mean_charges_e": {"Rb": 0.84, "K": 0.85, "Pu": 1.83, "I": -0.73}, "mean_basin_volumes_Å3": {"Rb": 30.9, "K": 23.9, "Pu": 23.3, "I": 59.6}}, "ground_state": {"method": "r²SCAN+U", "program": "our DFT code", "energy_above_hull_meV_per_atom": 25, "magnetic_order": "ferromagnetic", "kind_of_order_is_decided_in_this_method": false}, "notes_on_the_results": {"notes": ["The basins leave out 9% of the cell, where the density is under 0.001 electrons per bohr³.", "The remaining notes are on the crystal's structure and ground state.", "The ground state's moments on plutonium are the spins alone, without the orbital moments that spin–orbit coupling brings. The real moments on plutonium, and their order, may be quite different, or they may vanish.", "The magnetic order is undecided, since the lowest states are too close to rank with confidence. The spins lie 8.7 Å or more apart and hardly couple, so they would be paramagnetic at all but the lowest temperatures.", "An order of the f orbitals shifts atoms by up to 0.02 Å, which is averaged out in the structure that is given."]}, "run_times": {"this_property": ["Our DFT code, r²SCAN+U single point with Bader charges (10 atoms, 80 k-points, spin-polarised): 2.7 min on 16 vCPUs (Intel Xeon)."]}}